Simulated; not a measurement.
{"what": "the Ge 2p and O 1s XPS lines at a defect", "defect": "a dangling bond on Ge, backed by three Ge", "place": "0.4 Å into the Ge from interface 1, the upper (001) face of Ge under HfO₂", "stack": "HfO₂ on Ge(001)", "series": ["XPS lines: the dangling bonds of one stack, in a stack of HfO₂ on Ge(001)"], "model": "The clean cell has 215 atoms and is 11.4 × 11.4 Å in the plane. It repeats 15 Å of Ge and 13 Å of amorphous HfO₂, with no vacuum. The cell is a periodic stack of 15 Å of Ge(001), at its own r²SCAN lattice in the plane, and 13 Å of amorphous HfO₂, of about 10.0 g/cm³. The channel's two faces have 24 Ge–O and 4 Ge–H bonds, and 2 Ge–Ge between their own atoms. The film has just enough oxygen to close every shell. The learned potentials NEP89 and PET-MAD melted the film and cooled it over about 160 ps, with restraints that kept the faces' chosen bonds, the layers and a small dipole, and kept it from crystallising. It was chosen from several such quenches for a clean gap and a weak field in the channel, in r²SCAN. r²SCAN made and undid 12 defects in it, to let it settle, and relaxed its atoms and its period. A real interface has many local structures, and this is only one model.", "method": "XPS binding energies by ΔSCF in VASP 6.6.1, with plane waves to 420 eV and PAW potentials, in the screened hybrid HSE06, the meta-GGA r²SCAN and the GGA PBEsol, each self-consistent. A binding energy is the total energy with one core electron taken from one atom, less the ground state's, with the atoms held. The valence electrons relax about the hole. The hole is spherical and has no spin, and the other core electrons are frozen, so there are no multiplets, spin–orbit splittings, satellites or widths. The structures were relaxed beforehand in our DFT code's HSE06. The runs have the one k-point (¼, ¼, ¼). The electron leaves the cell, and the hole's periodic images are removed by this study's own solution of Komsa and Pasquarello's model, with the layers' calculated optical permittivities. That leaves a lone hole at its nearest interface, with the thick layer on each side going on for ever, and with any layer of under 8.5 Å between them as it is. No layer has free carriers. The defect has the lowest form that a search found near its site, from starts that were built by rule or proposed by learned potentials. It's named as it was built, and its bonds show what it became. Only a few of the added and near atoms have a hole. Most near ones were picked for a bond to an added atom or for the largest change of their potential in our DFT code, so they aren't typical. Each charge has the spin that a search for lower electronic states found in our DFT code, and keeps it with the hole. Of the charges that stayed at the defect, those given are up to three that HSE06 has lowest as the Fermi level crosses the gap of Ge, with the one at its top, and the neutral one of a bare O vacancy. None under −4 was tried, and those over +4 only for some impurities and added protons. The defect's own images are removed by that model too, with static permittivities, and its cell is lined up with the clean stack at the far atoms. The PAW files are Ge_d_GW, H, Hf_sv_GW and O. VASP's warning from BRMIX comes once, as a charged cell's run starts from neutral atoms' densities, and is harmless there. Where mixing didn't settle, a run went on by direct minimisation, and any error from FEXCP is that first try's.", "known_errors": "Against measurements, this study's HSE06 values (r²SCAN's at metals) were off on average by 0.32 eV (28.4%) in 55 shifts of atoms at interfaces or defects (with the right sign in 50 of the 51 of 0.3 eV or more), 0.33 eV (12.1%) in 16 shifts between layers (with the right sign in 16 of the 16 of 0.3 eV or more) and 0.42 eV (42% of a typical shift of 1 eV) in 38 lines counted from another element's or from a metal's Fermi level. Our marks are 25% with nine right signs in ten for each of the first two groups, and 0.5 eV for the third. By those, the first misses. Without GeO₂'s values, whose miss led us to change Ge's PAW file, the first group was 0.29 eV (26.6%) off, and the first misses. 49 more measured values have no calculated one. A measured peak's assignment to a bonding is itself often inferred, and some were measured on another shell, as Ga's and Ge's 3d. Of the shifts in the first two groups, Ge's 5 were 0.70 eV (39%) off, too small; O's 12 were 0.50 eV (32.1%) off. As a test of the frozen core, HSE06's shifts between gas molecules were set against all-electron ΔSCF in PySCF: Ge 2p was, on average over 4 shifts, 0.04 eV (1%) too large; O 1s was, on average over 15 shifts, 0.02 eV (1%) off. In r²SCAN, a cell of twice the area moved six shifts in three clean stacks by up to 0.04 eV (4% of a shift of 1 eV), and a 4 × 4 mesh of k-points by up to 0.01. A shift between two layers includes this model's interface dipole. Its error can only be judged from the band offsets, which have the functional's own error too. In our DFT code's HSE06 its barrier for holes from Ge into amorphous HfO₂, as a mean over its interfaces, is 0.86 eV (32%) under the median of 6 laboratories' measurements, which span 0.6 eV. Over this study's defects the size checks average 0.02, 0.03 and 0.07 eV at charges 0, ±1 and ±2 (about 9, 3 and 6% of the initial-state changes), though far-reaching forms have none. At ±3 and ±4, where few have one, the correction for the defect's images averages 0.4 eV (25%). No higher charge has one, so those are the least sure. ", "notes": ["With the defect in charge 0, 10 bonds beyond the defect's own atoms have formed or broken, so the changes include a rearrangement of the stack.", "With the defect in charge −1, 8 bonds beyond the defect's own atoms have formed or broken, so the changes include a rearrangement of the stack.", "An unpaired electron splits the lines of the atoms that it lies on, and the values are of the mean.", "No value is given where it wasn't run, as r²SCAN's hole had drawn electrons into an empty level. That is so in HSE06 for Ge83 in charge 0.", "No value is given where the hole pulls an empty level under the filled ones, and draws electrons into it, which sudden photoemission need not do. That is so in r²SCAN and PBEsol for Ge83 in charge 0."], "conventions": "A shift is positive where the binding energy is higher, and counts from a layer's mean line in the clean stack: Ge 2p from that of the Ge and O 1s from that of the amorphous HfO₂. A mean line is that of the layer's regular inner atoms, with their mean initial state and the mean screening of up to three of them. A shift's initial-state part is that of the core's Kohn–Sham level in the ground state, and its final-state part is the rest, which comes from how the hole is screened. Each binding energy is calculated as a difference from the same line in a gas, and put on an absolute scale by the measured O 1s at 539.9 eV in H₂O (as given in Huang, J. Chem. Theory Comput., 20, 7990, 2024). A shift uses no measured value. The valence edge of Ge is its bulk's, at the layer's middle in the clean stack, in each functional's own bands, and a crystal's includes spin–orbit coupling. Its distance from this cell's last filled level is our DFT code's, with r²SCAN's for PBEsol. A measurement from the Fermi level is higher by that level's height over the edge. An IAO charge is an atom's charge in our DFT code's intrinsic atomic orbitals, in HSE06, without the hole. Atoms keep their numbers in the clean stack. A depth counts from the plane that divides two layers, which an interface's own atoms can lie on either side of. Interface 1 is the upper (001) face of Ge under HfO₂. Interface 2 is the lower (001) face of Ge under HfO₂. Added atoms follow the last. A change is an atom's binding energy with the defect, less its own in the clean stack. Places in Å count from the defect's centre, with z across the layers.", "mean_lines_of_the_clean_stack": [{"line": "Ge 2p", "layer": "Ge", "inner_atoms": 56, "of_which_a_hole_counts_in_the_mean": 1, "shift_eV": "the zero", "Ge 2p binding energy from the valence edge of Ge, less that of gaseous GeH₄ from the vacuum, eV": {"HSE06": -7.51, "r²SCAN": -7.42, "PBEsol": -7.19}, "standard_deviation_of_their_initial_state_shifts_in_PBEsol_eV": 0.07, "slope_of_the_layer's_initial_state_shifts_along_z_in_PBEsol_eV_per_nm": -0.14, "part of the line that is screening by the other layers, in the continuum model, eV": 0.02}, {"line": "O 1s", "layer": "amorphous HfO₂", "inner_atoms": 52, "of_which_a_hole_counts_in_the_mean": 3, "shift_eV": "the zero", "O 1s binding energy from the valence edge of Ge, eV": {"HSE06": 529.29, "r²SCAN": 529.55, "PBEsol": 529.93}, "standard_deviation_of_their_initial_state_shifts_in_PBEsol_eV": 0.22, "slope_of_the_layer's_initial_state_shifts_along_z_in_PBEsol_eV_per_nm": 0.1, "part of the line that is screening by the other layers, in the continuum model, eV": -0.09}], "the_same_atoms_in_the_clean_stack": [{"atom": "Ge83", "place": "0.6 Å into the Ge from interface 1", "bonds_angstrom": {"H94": 1.518, "Ge80": 2.428, "Ge73": 2.432, "Ge86": 2.476}, "iao_charge": 0.07, "Ge 2p shift, eV": {"HSE06": -0.34, "r²SCAN": -0.35, "PBEsol": -0.37}, "parts_of_PBEsol's_shift_eV": {"initial_state": -0.42, "final_state": 0.05}}, {"atom": "O136", "place": "1.9 Å into the amorphous HfO₂ from interface 1", "bonds_angstrom": {"Hf177": 2.089, "Hf203": 2.101, "Hf205": 2.278}, "bond_angles_degrees": [103, 103, 106], "iao_charge": -0.82, "O 1s shift, eV": {"HSE06": -0.95, "r²SCAN": -0.95, "PBEsol": -0.93}, "parts_of_PBEsol's_shift_eV": {"initial_state": -0.67, "final_state": -0.26}}], "with_the_defect": [{"charge": "0", "net_spin_moment_mu_B": 1, "hirshfeld_spins_in_dft's_HSE06": {"Ge83": 0.46}, "Fermi levels at which our DFT code's HSE06 has it lowest of the charges that stayed at the defect, in eV over the valence edge of Ge where that layer comes nearest, in a gap of 0.67 eV": [0.0, 0.08], "place": "0.4 Å into the Ge from interface 1", "new_bonds_angstrom": {"O103–Hf199": 2.61, "Hf119–O148": 2.12, "Hf131–O198": 2.25, "O150–Hf197": 2.49, "Hf166–O173": 2.72}, "broken_bonds_angstrom": {"O111–Hf160": 3.11, "Hf119–O125": 3.06, "Hf119–O192": 3.24, "Hf153–O198": 2.98, "O176–Hf199": 2.99}, "atoms_with_a_hole": [{"atom": "Ge83", "which": "0.0 Å from the defect's centre", "place": "0.4 Å into the Ge from interface 1", "bonds_angstrom": {"Ge80": 2.457, "Ge73": 2.47, "Ge86": 2.507}, "bond_angles_degrees": [103, 107, 107], "iao_charge": 0.1}, {"atom": "O136", "which": "3.7 Å from the defect's centre", "place": "1.9 Å into the amorphous HfO₂ from interface 1", "bonds_angstrom": {"Hf177": 2.06, "Hf203": 2.162, "Hf205": 2.191}, "bond_angles_degrees": [102, 103, 113], "iao_charge": -0.81, "O 1s shift, eV": {"HSE06": -0.65, "r²SCAN": -0.67, "PBEsol": -0.67}, "parts_of_PBEsol's_shift_eV": {"initial_state": -0.42, "final_state": -0.25}, "change_eV": {"HSE06": 0.3, "r²SCAN": 0.28, "PBEsol": 0.26}, "parts_of_PBEsol's_change_eV": {"initial_state": 0.25, "final_state": 0.01}}], "near_atoms_angstrom": {"Ge83": [0.0, 0.0, 0.0], "Ge80": [-0.88, 1.88, -1.31], "Ge73": [1.88, -0.94, -1.29], "Ge86": [-1.72, -1.82, -0.11], "O174": [0.82, 0.46, 2.98], "O120": [-2.31, 0.83, 1.96], "O97": [-2.25, -2.11, 1.54], "O136": [0.54, 2.79, 2.34], "Ge72": [-2.25, 0.56, -2.94], "Ge65": [0.59, -2.41, -2.83], "Hf205": [-0.93, 1.56, 3.41], "Ge77": [-3.52, -1.02, -1.6], "O181": [3.61, 0.51, 1.66], "Hf203": [2.41, 1.76, 2.69], "Ge78": [-0.76, -3.77, -1.27], "Ge82": [3.18, -2.59, 0.02], "Ge88": [-2.59, 3.26, -0.15]}, "PBEsol's initial-state changes of the near atoms' lines, with no hole, eV": {"Ge83 2p": 0.17, "Ge80 2p": -0.01, "Ge73 2p": 0.02, "Ge86 2p": -0.05, "O174 1s": 0.14, "O120 1s": 0.1, "O97 1s": -0.07, "O136 1s": 0.25, "Ge72 2p": 0.0, "Ge65 2p": 0.02, "Hf205 4f": 0.17, "Ge77 2p": -0.03, "O181 1s": 0.13, "Hf203 4f": 0.15, "Ge78 2p": -0.03, "Ge82 2p": -0.02, "Ge88 2p": 0.02}}, {"charge": "−1", "net_spin_moment_mu_B": 0, "Fermi levels at which our DFT code's HSE06 has it lowest of the charges that stayed at the defect, in eV over the valence edge of Ge where that layer comes nearest, in a gap of 0.67 eV": [0.08, 0.67], "place": "0.2 Å into the Ge from interface 1", "new_bonds_angstrom": {"O103–Hf199": 2.64, "Hf119–O148": 2.12, "Hf131–O198": 2.28}, "broken_bonds_angstrom": {"O111–Hf160": 3.09, "Hf119–O125": 2.98, "Hf119–O192": 3.19, "Hf153–O198": 2.97, "O176–Hf199": 2.97}, "atoms_with_a_hole": [{"atom": "Ge83", "which": "0.0 Å from the defect's centre", "place": "0.2 Å into the Ge from interface 1", "bonds_angstrom": {"Ge80": 2.498, "Ge73": 2.507, "Ge86": 2.54}, "bond_angles_degrees": [94, 97, 98], "iao_charge": -0.04, "Ge 2p shift, eV": {"HSE06": -1.18, "r²SCAN": -1.17, "PBEsol": -1.01}, "parts_of_PBEsol's_shift_eV": {"initial_state": -0.98, "final_state": -0.03}, "change_eV": {"HSE06": -0.84, "r²SCAN": -0.82, "PBEsol": -0.64}, "parts_of_PBEsol's_change_eV": {"initial_state": -0.56, "final_state": -0.08}}, {"atom": "O136", "which": "3.4 Å from the defect's centre", "place": "1.9 Å into the amorphous HfO₂ from interface 1", "bonds_angstrom": {"Hf177": 2.047, "Hf203": 2.167, "Hf205": 2.203}, "bond_angles_degrees": [102, 104, 113], "iao_charge": -0.8, "O 1s shift, eV": {"HSE06": -0.78, "r²SCAN": -0.79, "PBEsol": -0.74}, "parts_of_PBEsol's_shift_eV": {"initial_state": -0.47, "final_state": -0.27}, "change_eV": {"HSE06": 0.16, "r²SCAN": 0.16, "PBEsol": 0.18}, "parts_of_PBEsol's_change_eV": {"initial_state": 0.2, "final_state": -0.02}}], "near_atoms_angstrom": {"Ge83": [0.0, 0.0, 0.0], "Ge80": [-0.99, 1.68, -1.56], "Ge73": [1.65, -1.03, -1.58], "Ge86": [-1.74, -1.82, -0.34], "O174": [0.67, 0.4, 2.85], "O120": [-2.48, 0.73, 1.71], "O136": [0.37, 2.69, 2.1], "O97": [-2.34, -2.2, 1.29], "Hf205": [-1.1, 1.47, 3.18], "Hf203": [2.25, 1.66, 2.44], "O181": [3.45, 0.41, 1.4], "Ge82": [3.0, -2.67, -0.28], "Ge72": [-2.41, 0.45, -3.2], "Ge65": [0.45, -2.54, -3.11], "Ge88": [-2.71, 3.11, -0.43], "Ge77": [-3.63, -1.15, -1.84], "Ge78": [-0.93, -3.84, -1.53]}, "PBEsol's initial-state changes of the near atoms' lines, with no hole, eV": {"Ge83 2p": -0.56, "Ge80 2p": -0.34, "Ge73 2p": -0.33, "Ge86 2p": -0.37, "O174 1s": 0.01, "O120 1s": 0.01, "O136 1s": 0.2, "O97 1s": -0.25, "Hf205 4f": 0.13, "Hf203 4f": 0.12, "O181 1s": 0.11, "Ge82 2p": -0.16, "Ge72 2p": -0.24, "Ge65 2p": -0.22, "Ge88 2p": -0.14, "Ge77 2p": -0.25, "Ge78 2p": -0.25}}], "agreement_of_the_functionals_on_the_changes": {"margin": 0.1, "all methods": {"on_each_atom's_sign": {"agree": 3, "disagree": 0}, "on_each_pair's_order": {"agree": 2, "disagree": 0, "too_close_to_tell": 1}}, "r²SCAN against HSE06": {"on_each_atom's_sign": {"agree": 3, "disagree": 0}, "on_each_pair's_order": {"agree": 3, "disagree": 0}, "mean_difference": 0.0, "mean_absolute_difference_as_percent_of_the_mean_size": 3.1, "mean_absolute_difference_in_changes_between_atoms_as_percent_of_their_mean_size": 3.5}, "PBEsol against HSE06": {"on_each_atom's_sign": {"agree": 3, "disagree": 0}, "on_each_pair's_order": {"agree": 2, "disagree": 0, "too_close_to_tell": 1}, "mean_difference": 0.06, "mean_absolute_difference_as_percent_of_the_mean_size": 20.0, "mean_absolute_difference_in_changes_between_atoms_as_percent_of_their_mean_size": 21.1}}, "median minutes for one hole on 32 CPUs, with each functional starting from the last one's orbitals": {"PBEsol": 7.3, "r²SCAN": 9.5, "HSE06": 56.5}, "run_times": ["single points of the ground state in VASP, in PBEsol, then r²SCAN, then HSE06, 3 runs (214 to 215 atoms): 5,468 to 13,461 s each on 32 vCPUs (AMD EPYC, Intel Xeon).", "single points with a core hole in VASP, in PBEsol, then r²SCAN, then HSE06, 9 runs (214 to 215 atoms): 3,806 to 9,833 s each on 32 vCPUs (AMD EPYC, Intel Xeon).", "single points with a core hole in VASP, in PBEsol, then r²SCAN (214 atoms): 1,969 s on 32 vCPUs (AMD EPYC)."]}